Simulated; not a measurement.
{"material": "amorphous HfO₂", "defect": "Gd in place of Hf", "method": "These results are calculated by density functional theory, in the hybrid HSE06 unless a key names another functional. The film is modelled by 6 periodic cells, with no surface, which were chosen from 12 for a low energy and a wide gap. First the learned potential PET-MAD-S 1.6 quenched them from the melt at about 70 K/ps, with springs to keep hot anions from pairing. r²SCAN then aged each by keeping whichever of over 100 local disturbances lowered it, and r²SCAN+rVV10 relaxed it to zero stress. Plain r²SCAN then relaxed its atoms once more. Each site is a random Hf atom of a cell. The film only relaxes about the defect, and isn't melted or annealed with it, so an impurity that was there during growth may be bonded otherwise. Our plane-wave PAW DFT code relaxed each charge at fixed volume and spin, first in r²SCAN (500 eV) from distorted starts and from the neighbouring charges' structures, and then in HSE06 (450 eV) from the best of those, at Γ. Spin–orbit coupling and zero-point motion are left out. Charged cells have Kumagai and Oba's correction, and vertical levels that of Gake et al., both in our own code, with the film's dielectric constants from perturbation theory in r²SCAN, at Γ in one to three of its cells.", "known_error": "In our tests, mostly on vacancies, H and main-group guests in oxides and nitrides, a site's thermodynamic level in HSE06 moved by 0.05 eV in VASP at the same structures (root mean square), by 0.2 in a cell four times as large, and by 0.2 with 60% more starts, which moved a mean of six sites by 0.1. Most hardly moved, and a few by 1 eV or more. Those starts moved HSE06's vertical levels by 0.4 eV, and formation energies in both HSE06 and r²SCAN by 0.2, apart from two sites in Si₃N₄. Where we compared them, HSE06's gaps of such cells lay from about 1.5 eV under measured ones (SiO₂ and AlN) to about 1 over (Nb₂O₅), so whether a level near an edge is in a real film's gap isn't settled.", "check_against_measurements": "In HSE06, eleven vertical levels in amorphous oxides were 0.9 eV from measured absorption, photoemission and detrapping energies (root mean square), which misses our bar of 0.6, though an absorption also has the attraction that these leave out. The error in a change was 1.2 eV, against 2.1 for predicting none. HSE06's thermodynamic levels in two silicate glasses failed against redox potentials in melts: under 80% of pairs were in order, and changes were worse than predicting none. A melt compensates each charge and these cells don't, and the errors follow the defect's charge, by about 1 eV for each unit.", "warnings": ["Where a relaxed state has an unpaired hole on the film's anions, its spin was only tried parallel to the 4f shell's."], "definitions": "A level is the Fermi level at which two relaxed charges are equal in energy, whatever barrier lies between them. A vertical level keeps the atoms of its first charge, and has no attraction between electron and hole. Each method's edges are its own highest filled and lowest empty levels of the same cell with nothing added. They can be tail states, and they and the film's own traps can lie on the miscoordinated atoms that a fast quench leaves. U is the level at which a charge gains an electron less that at which it loses one. It is given only at sites where every carrier is on or beside the defect, and the spin on the Gd changes in both steps with no bond between anions made or broken, so its mean needn't be the difference of the mean levels. A carrier counts as spread if under about half of it lies in a sphere of 15 atoms' volume. So small a cell can't hold a shallow, hydrogen-like state. A state with no unpaired electron is spin-restricted. Each method has its own state of each charge, which is the lowest that it found, except that one with a spread carrier has to be 0.7 eV lower to count, and one with a carrier trapped elsewhere 0.5 eV. Charges that weren't tried can be lower, as the film itself can trap further carriers. A bond is any contact within 0.45 Å of the covalent radii's sum that no third atom bridges at over 80°. Formation energies have the Fermi level at the method's own valence edge, and exchange atoms with hcp Gd and hcp Hf. They leave out what the glass itself gained, where undoing the defect shows a gain. If the Gd held all the change, its formal valence would be the charge plus 4. An atom's spin or share is that in its Voronoi cell.", "charges_tried": ["0", "−1"], "site": "5 of 6", "place_angstrom": [3.95, 2.83, 0.96], "bonds_of_the_Hf_that_was_there_in_r2scan": "O at 2.10, O at 2.11, O at 2.12, O at 2.13, O at 2.17, O at 2.24, O at 2.33 Å", "the_host_cells_atoms_by_number_of_bonds_in_r2scan": {"Hf": {"5": 1, "6": 17, "7": 16, "8": 1, "9": 1}, "O": {"2": 2, "3": 48, "4": 22}}, "structure_before_relaxing_made_from_the_r2scan_host": {"lattice_angstrom": [[11.121, 0.202, -0.323], [0.203, 11.042, -0.149], [-0.323, -0.149, 10.817]], "positions_angstrom": {"Hf1": [4.98, 5.27, 3.17], "Hf2": [10.66, 5.91, 9.07], "Hf3": [10.78, 9.32, 4.62], "Hf4": [8.72, 0.39, 9.89], "Hf5": [2.32, 7.56, 9.04], "Hf6": [1.1, 0.61, 3.82], "Hf7": [5.89, 2.84, 9.09], "Hf8": [9.4, 3.11, 7.99], "Hf9": [2.0, 3.44, 8.98], "Hf10": [10.93, 4.09, 4.29], "Hf11": [3.6, 10.79, 1.56], "Hf12": [7.27, 9.58, 3.83], "Hf13": [7.41, 6.51, 8.43], "Hf14": [3.06, 3.45, 5.33], "Hf15": [5.07, 8.08, 0.46], "Hf16": [4.77, 7.04, 6.09], "Hf17": [9.9, 5.91, 1.85], "Hf18": [1.32, 6.04, 6.31], "Hf19": [1.15, 1.34, 0.29], "Hf20": [9.69, 2.65, 1.61], "Hf21": [2.74, 8.35, 3.7], "Hf22": [10.43, 8.99, 8.41], "Hf23": [6.66, 0.23, 1.15], "Hf24": [2.11, 5.66, 0.87], "Hf25": [8.87, 1.4, 5.24], "Hf26": [3.83, 10.67, 5.91], "Hf27": [0.79, 0.04, 7.75], "Hf28": [7.2, 9.42, 6.94], "Hf29": [5.41, 1.33, 4.02], "Hf30": [8.52, 8.48, 0.38], "Hf31": [6.93, 5.32, 0.62], "Hf32": [4.43, 10.72, 9.2], "Hf33": [6.43, 3.91, 5.71], "Hf34": [0.59, 8.79, 1.26], "Hf35": [8.18, 6.65, 5.09], "O36": [8.67, 4.35, 1.07], "O37": [10.14, 7.97, 1.64], "O38": [5.57, 1.1, 10.1], "O39": [9.6, 5.77, 3.84], "O40": [1.12, 7.64, 5.08], "O41": [0.56, 7.69, 10.29], "O42": [5.56, 6.47, 1.66], "O43": [5.19, 10.17, 0.38], "O44": [9.01, 8.42, 4.2], "O45": [1.25, 2.38, 4.8], "O46": [3.94, 3.25, 9.78], "O47": [5.96, 7.8, 7.59], "O48": [0.91, 9.47, 3.23], "O49": [6.46, 4.76, 9.46], "O50": [1.7, 5.43, 9.55], "O51": [2.92, 0.15, 7.9], "O52": [0.31, 6.98, 7.92], "O53": [10.58, -0.02, 9.11], "O54": [3.12, 10.57, 3.61], "O55": [3.07, 6.75, 7.3], "O56": [9.07, 7.45, 9.44], "O57": [3.5, 6.95, 0.02], "O58": [9.49, 2.67, 3.74], "O59": [3.82, 1.52, 5.39], "O60": [0.0, 3.83, 8.78], "O61": [4.81, 3.33, 3.99], "O62": [5.56, 10.47, 4.6], "O63": [1.73, 7.18, 2.15], "O64": [0.06, 5.55, 0.54], "O65": [4.97, 1.23, 2.02], "O66": [7.13, 9.21, 1.81], "O67": [4.55, 5.03, 5.66], "O68": [10.21, 1.58, 6.78], "O69": [8.44, 3.38, 6.28], "O70": [6.57, 8.01, 5.03], "O71": [6.51, 7.24, 10.26], "O72": [10.36, 2.31, -0.39], "O73": [5.53, 10.49, 7.42], "O74": [10.8, 5.14, 6.0], "O75": [7.87, 2.03, 8.84], "O76": [2.0, 3.34, 0.27], "O77": [7.16, 0.42, 3.14], "O78": [8.53, 7.67, 6.91], "O79": [7.39, 10.06, 10.35], "O80": [1.75, 4.89, 4.66], "O81": [3.7, 8.69, 5.56], "O82": [8.36, -1.0, 8.35], "O83": [6.99, 5.67, 6.59], "O84": [2.42, 1.56, 2.18], "O85": [3.38, 4.58, 2.01], "O86": [4.05, 6.82, 4.01], "O87": [1.18, 1.61, 9.02], "O88": [6.84, 5.29, 4.09], "O89": [5.77, 3.83, 1.31], "O90": [3.92, 8.78, 2.04], "O91": [2.39, 3.99, 7.09], "O92": [8.87, 5.04, 8.53], "O93": [8.27, 1.39, 0.86], "O94": [10.12, 9.84, -0.04], "O95": [8.08, 10.58, 5.48], "O96": [11.11, 1.24, 1.8], "O97": [1.44, 9.28, 8.47], "O98": [1.82, 10.35, 0.72], "O99": [5.49, 3.0, 7.24], "O100": [10.67, 9.74, 6.53], "O101": [1.69, 10.79, 5.66], "O102": [6.91, 2.06, 5.01], "O103": [10.45, 11.26, 4.11], "O104": [3.31, 0.96, -0.1], "O105": [8.13, 6.72, 1.45], "O106": [3.96, 8.71, 9.39], "O107": [11.02, 4.19, 2.27], "Gd108": [3.95, 2.83, 0.96]}}, "gap_in_hse06_ev": 5.72, "gap_in_r2scan_ev": 4.56, "levels": [{"charges": "0/−1", "above_valence_edge_in_hse06_ev": 1.04, "below_conduction_edge_in_hse06_ev": 4.67, "above_valence_edge_in_r2scan_ev": 0.39, "notes_on_hse06": ["Here a carrier lies mainly on the film's atoms beyond the defect's first neighbours at charge 0, in a trap that the film has anyway or that the defect made."]}], "states_in_hse06": [{"charge": "0", "unpaired_electrons": 8, "carriers": "some trapped elsewhere in the film", "lowest_of_the_charges_tried_at_fermi_levels": "below 1.04 eV", "formation_energy_in_r2scan_ev": 2.17, "bonds_of_the_added_Gd": "O at 2.26, O at 2.30, O at 2.31, O at 2.31, O at 2.35, O at 2.40, O at 2.44, O at 3.06 Å", "atoms_with_most_spin": [{"atom": "Gd108", "spin": 6.98}, {"atom": "O53", "spin": 0.75, "from_the_added_atom_angstrom": 6.2, "bonds": "Hf at 2.11, Hf at 2.11, Hf at 2.58 Å"}, {"atom": "O87", "spin": 0.12, "from_the_added_atom_angstrom": 4.1, "bonds": "Hf at 2.06, Hf at 2.08, Hf at 2.22 Å"}, {"atom": "O82", "spin": 0.11, "from_the_added_atom_angstrom": 6.8, "bonds": "Hf at 2.00, Hf at 2.10, Hf at 2.18 Å"}], "other_minima": [{"uncorrected_energy_over_this_in_hse06_ev": 0.29, "unpaired_electrons": 8}, {"uncorrected_energy_over_this_in_hse06_ev": 0.72, "unpaired_electrons": 8, "carriers": "on or beside the defect"}], "unpaired_electrons_tried_in_either_method": [8], "starts": {"HSE06": 4, "r²SCAN": 12}, "largest_force_ev_per_angstrom": 0.038, "relaxed_positions_of_atoms_that_moved_over_0.15_angstrom": {"Hf3": [10.77, 9.19, 4.53], "Hf4": [8.57, 0.67, 9.71], "Hf8": [9.31, 3.5, 7.49], "Hf9": [1.9, 3.33, 8.98], "Hf10": [10.73, 3.9, 4.44], "Hf13": [7.26, 6.61, 8.45], "Hf19": [1.24, 1.36, 0.44], "Hf22": [10.23, 8.92, 8.32], "Hf25": [8.78, 1.21, 4.81], "Hf27": [0.88, -0.14, 7.72], "Hf29": [5.53, 1.36, 4.13], "Hf31": [7.02, 5.44, 0.66], "Hf33": [6.26, 4.04, 5.64], "Hf35": [8.17, 6.47, 5.21], "O36": [8.77, 4.48, 1.03], "O37": [10.2, 8.12, 1.61], "O41": [0.71, 7.41, 10.44], "O42": [5.62, 6.61, 1.66], "O43": [5.35, 10.15, 0.36], "O44": [9.0, 8.27, 4.2], "O46": [3.89, 3.23, 9.59], "O47": [5.87, 8.0, 7.69], "O50": [1.62, 5.32, 9.44], "O51": [2.92, -0.03, 7.92], "O53": [10.15, 0.45, 8.33], "O57": [3.57, 6.8, -0.13], "O58": [9.24, 2.65, 3.5], "O60": [-0.2, 3.69, 8.91], "O65": [5.1, 1.07, 2.15], "O66": [7.33, 9.34, 1.84], "O67": [4.33, 5.05, 5.48], "O68": [9.99, 2.29, 5.99], "O69": [8.28, 4.42, 5.94], "O72": [10.41, 2.0, -0.35], "O73": [5.54, 10.65, 7.4], "O74": [10.78, 4.95, 6.22], "O75": [7.93, 2.31, 8.58], "O77": [7.34, 0.47, 3.26], "O79": [7.59, 10.18, 10.41], "O80": [1.56, 4.83, 4.72], "O83": [6.43, 5.84, 6.72], "O85": [3.3, 4.75, 2.07], "O86": [4.17, 6.97, 4.0], "O87": [1.1, 1.41, 9.06], "O88": [6.74, 5.5, 4.12], "O89": [5.91, 4.07, 1.52], "O91": [2.31, 3.84, 7.06], "O92": [8.79, 5.22, 8.43], "O93": [8.18, 1.61, 0.77], "O94": [10.38, 9.83, -0.46], "O95": [8.17, 10.46, 5.41], "O97": [1.18, 9.29, 8.73], "O99": [5.41, 3.12, 7.19], "O102": [6.97, 2.14, 5.25], "O103": [10.51, 11.13, 4.0], "O106": [3.81, 8.77, 9.44]}}, {"charge": "−1", "unpaired_electrons": 7, "carriers": "on or beside the defect", "lowest_of_the_charges_tried_at_fermi_levels": "above 1.04 eV", "formation_energy_in_r2scan_ev": 2.56, "correction_included_in_hse06_ev": 0.09, "bonds_of_the_added_Gd": "O at 2.26, O at 2.30, O at 2.31, O at 2.31, O at 2.35, O at 2.39, O at 2.45, O at 3.02 Å", "atoms_with_most_spin": [{"atom": "Gd108", "spin": 6.98}], "unpaired_electrons_tried_in_either_method": [7], "starts": {"HSE06": 1, "r²SCAN": 18}, "largest_force_ev_per_angstrom": 0.032, "relaxed_positions_of_atoms_that_moved_over_0.15_angstrom": {"Hf3": [10.76, 9.16, 4.46], "Hf4": [8.66, 0.63, 9.67], "Hf8": [9.36, 3.51, 7.48], "Hf10": [10.75, 3.9, 4.42], "Hf13": [7.3, 6.63, 8.43], "Hf19": [1.25, 1.39, 0.4], "Hf22": [10.17, 9.01, 8.23], "Hf23": [6.8, 0.28, 1.21], "Hf25": [8.8, 1.18, 4.84], "Hf27": [0.83, -0.1, 7.76], "Hf28": [7.0, 9.46, 6.83], "Hf29": [5.53, 1.33, 4.14], "Hf30": [8.67, 8.57, 0.35], "Hf31": [7.04, 5.45, 0.64], "Hf33": [6.3, 4.02, 5.63], "Hf34": [0.72, 8.79, 1.17], "Hf35": [8.18, 6.47, 5.19], "O36": [8.78, 4.48, 1.05], "O37": [10.23, 8.12, 1.67], "O41": [0.78, 7.4, 10.46], "O42": [5.65, 6.61, 1.66], "O43": [5.35, 10.16, 0.35], "O44": [8.98, 8.25, 4.17], "O46": [3.93, 3.25, 9.58], "O47": [5.85, 7.98, 7.65], "O50": [1.65, 5.35, 9.43], "O51": [2.89, -0.05, 7.94], "O53": [10.21, 0.12, 8.52], "O57": [3.62, 6.8, -0.13], "O58": [9.29, 2.63, 3.53], "O60": [-0.17, 3.73, 8.91], "O62": [5.66, 10.46, 4.71], "O65": [5.1, 1.07, 2.16], "O66": [7.31, 9.32, 1.83], "O67": [4.36, 5.03, 5.47], "O68": [10.02, 2.16, 6.09], "O69": [8.33, 4.38, 5.91], "O72": [10.43, 2.07, -0.36], "O73": [5.5, 10.68, 7.4], "O74": [10.81, 4.9, 6.21], "O75": [7.98, 2.28, 8.56], "O77": [7.34, 0.46, 3.26], "O79": [7.64, 10.2, 10.45], "O80": [1.58, 4.84, 4.71], "O82": [8.11, -1.05, 8.3], "O83": [6.48, 5.82, 6.69], "O85": [3.33, 4.75, 2.07], "O86": [4.18, 6.94, 3.99], "O88": [6.77, 5.46, 4.1], "O89": [5.93, 4.07, 1.5], "O92": [8.81, 5.23, 8.41], "O93": [8.2, 1.62, 0.77], "O94": [10.37, 9.76, -0.39], "O95": [8.18, 10.43, 5.4], "O97": [1.21, 9.25, 8.66], "O100": [10.72, 9.64, 6.35], "O102": [6.99, 2.12, 5.24], "O103": [10.5, 11.1, 3.94], "O105": [8.26, 6.83, 1.45], "O106": [3.83, 8.78, 9.43], "Gd108": [4.09, 2.86, 1.01]}}]}